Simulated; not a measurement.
{"formula": "Sc2O3", "space_group": "Ia-3", "property": "a dopant's or impurity's charge states, levels and formation energy", "of": {"defect": "Sn on Sc's site", "site": ["Sc", "8a", 0, 0, 0]}, "series": ["Guests on Sc's site in Sc2O3 (Ia-3)", "Sn on Sc's site in different crystals"], "results": {"r²SCAN": {"method": {"name": "r²SCAN supercell at one k-point, searched from several starting structures in PBEsol, corrected for its size, and set against HSE06's band edges, with the energies of the states that are stable or nearly so from a larger supercell of 160 atoms", "program": "VASP 6.6.1 for the supercells and the alignment of the band edges, and our DFT code for the host's permittivities, gap in HSE06 and competing phases, with our own scripts for the search, the relaxations and the size correction", "known_error": "As it's run here, 16 levels of single donors were 0.12 eV from measured ones on average, or 39% of their mean depth. It gave no value for 4 more, which may be the harder ones. The tests of the method as it's run here weren't blind: the calculation, and our rules for which values count, were refined after results on those cases had been seen, though nothing was fitted to them. With earlier builds and no larger supercell, a blind test missed our pass mark on 20 donors, whose depths were 0.15 eV from measured ones on average (75% of the mean depth). Formation energies were checked only for 8 interstitial 3d metals in Si, and were 0.43 eV (16%) from measured ones on average, and mostly too low.", "formation_energies": "They are VASP's, all lowered by 0.01 eV, which is our DFT code's difference from it on single points at a charge of +1, each with its own elements. That is because VASP's PAW files here are lighter."}, "values": {"host_band_gap_in_HSE06_eV": 5.69, "stable_charges": [1, -1], "transition_levels": [{"charges": "+1/-1", "above_valence_band_eV": 4.34, "below_conduction_band_eV": 1.35}], "formation_energy_with_fermi_level_at_valence_band_top_eV": {"+1": -3.02, "0": 1.72, "-1": 5.66}, "formation_energy_with_fermi_level_in_mid_gap_eV": -0.17, "growth_for_these_energies": {"favours_the_defect": "most", "chemical_potentials_from_elements_at_0_K_eV": {"Sn": 0.0, "Sc": -5.45}, "in_equilibrium_with": ["elemental Sn", "solid SnO₂ from the Materials Project"]}, "capture_of_a_carrier": {"charge_before": -1, "captures": "hole", "zero_phonon_line_eV": 3.94, "relaxation_energy_eV": 1.3, "mean_phonon_energy_meV": 54, "huang_rhys_factor": 24.1, "classical_barrier_to_nonradiative_capture_eV": 1.34, "emission_peak_if_radiative_eV": 2.64, "emission_width_at_300_K_eV": 0.71}}, "bader_charges": {"method": "Bader's partition of r²SCAN's density in our DFT code, on VASP's structures and spins, in units of e. They are usually much smaller than formal charges.", "by_the_cell's_charge": {"+1": {"guest": 2.57, "atom_that_it_replaces": 2.1, "nearest_neighbours": [{"element": "O", "count": 6, "mean_charge": -1.38, "in_the_perfect_crystal": -1.4}]}, "−1": {"guest": 1.44, "atom_that_it_replaces": 2.1, "nearest_neighbours": [{"element": "O", "count": 6, "mean_charge": -1.38, "in_the_perfect_crystal": -1.4}]}}}, "second_code": {"method": "Our DFT code repeated the stable states in r²SCAN as single points on VASP's structures and spins, with its own PAW files and its own energies of the elements. It then searched each for a lower electronic state, with the spin free and the atoms held. The structures, the band edges, any change in a larger supercell and any hydrogen-like estimate are taken from the first calculation, so those aren't checked.", "levels_above_valence_band": {"(+1/−1)": {"VASP_eV": 4.34, "dft_eV": 4.33, "difference_as_percent_of_the_gap": -0.2}}, "formation_energy_from_the_elements_in_mid_gap": {"VASP_eV": 5.29, "dft_eV": 5.28, "difference_as_percent": -0.2}, "search_by_charge": {"+1": "It found no state more than 0.05 eV lower.", "−1": "It found no state more than 0.05 eV lower."}}, "g0w0": {"method": "Our DFT code ran G₀W₀ from r²SCAN, without spin–orbit coupling, on the host's own cell, with a k-mesh of 2×2×2, and on the defect's closed shells, with the supercell's 80 sites and one k-point. A closed shell's quasiparticle gives the level with the atoms held, and our own code corrects that for the cell's size, taking its charge as a point. VASP's energy of the relaxation that follows is added where an electron leaves, and subtracted where one arrives. A level that takes several electrons at once is the mean of its steps. These levels weren't converged in the cell's size or checked against measurements, and a d or f level can depend strongly on the functional from which G₀W₀ starts.", "host's_gap_eV": 6.34, "levels": {"(+1/−1)": {"r²SCAN's_level_as_percent_of_HSE06's_gap": 76, "G₀W₀'s_level_above_its_valence_band_eV": 4.71, "as_percent_of_its_gap": 74, "steps": [{"from_charge": 1, "to_charge": 0, "G₀W₀'s_level_with_the_atoms_held_eV": 5.97, "r²SCAN's_relaxation_energy_eV": 0.62}, {"from_charge": -1, "to_charge": 0, "G₀W₀'s_level_with_the_atoms_held_eV": 2.79, "r²SCAN's_relaxation_energy_eV": 1.3, "change_in_a_larger_supercell_eV": -0.02}]}}}}, "HSE06": {"method": {"name": "HSE06 supercell at one k-point, with the atoms relaxed from where r²SCAN left them after a search in PBEsol, and corrected for its size, with r²SCAN's changes of energy in a larger supercell of 160 atoms", "program": "Our DFT code, after the semilocal runs in VASP 6.6.1, with our own scripts for the search, the relaxations and the size correction", "known_error": "As it's run here, 19 levels of single donors were 0.10 eV from measured ones on average, or 32% of their mean depth. It gave no value for 1 more, which may be the harder ones. The tests of the method as it's run here weren't blind: the calculation, and our rules for which values count, were refined after results on those cases had been seen, though nothing was fitted to them. With an earlier build of VASP, no larger supercell and the atoms held, a blind test missed our pass mark on 20 donors, whose depths were 0.13 eV from measured ones on average (59% of the mean depth)."}, "values": {"host_band_gap_eV": 5.71, "stable_charges": [1, -1], "transition_levels": [{"charges": "+1/-1", "above_valence_band_eV": 4.43, "below_conduction_band_eV": 1.29}]}}, "DD-RSH-CAM": {"method": {"name": "DD-RSH-CAM supercell at one k-point, with the atoms relaxed from where r²SCAN left them after a search in PBEsol, and corrected for its size, with r²SCAN's changes of energy in a larger supercell of 160 atoms", "program": "Our DFT code, after the semilocal runs in VASP 6.6.1, with our own scripts for the search, the relaxations and the size correction", "known_error": "As it's run here, 20 levels of single donors were 0.15 eV from measured ones on average, or 50% of their mean depth, and mostly too deep. The tests of the method as it's run here weren't blind: the calculation, and our rules for which values count, were refined after results on those cases had been seen, though nothing was fitted to them. With an earlier build of VASP, no larger supercell and the atoms held, a blind test missed our pass mark on 17 donors, whose depths were 0.19 eV from measured ones on average (79% of the mean depth)."}, "values": {"host_band_gap_eV": 7.28, "stable_charges": [1, -1], "transition_levels": [{"charges": "+1/-1", "above_valence_band_eV": 5.4, "below_conduction_band_eV": 1.87}]}}}, "agreement": "The functionals r²SCAN, HSE06 and DD-RSH-CAM agree that this defect can turn positive (a donor level) or negative (an acceptor level), and that it is stable at a charge of +1 and −1. A level counts here however deep it is, and needn't dope the crystal. The one level that can be compared is (+1/−1): r²SCAN, HSE06 and DD-RSH-CAM put it 76%, 78% and 74% of the way up their gaps, and differ by 4% of the gap. These results aren't independent: the hybrids start from r²SCAN's structures and spins, or from each other's, and try no other charge, and r²SCAN takes HSE06's band edges.", "formation_energy_from_the_elements_in_mid_gap": {"about": "The guest comes from its element at 0 K, and any atom that it replaces returns to its own, so no compound limits their chemical potentials. The Fermi level is in the middle of HSE06's gap, and each method has its own lowest charge there. The elements have r²SCAN's structures and magnetic orders in each method, but for weak moments and moves worth under 0.05 eV, and any change that r²SCAN found in a larger supercell is added in each. Unless it's noted otherwise, the r²SCAN and rev-vdW-DF2 values are VASP's, shifted by our DFT code's difference from it on single points in r²SCAN. The HSE06 value comes from the same code and supercells as its levels, with no dispersion forces. The rev-vdW-DF2 value comes from single points in VASP on r²SCAN's structures and spins, at each charge within 0.5 eV of the lowest in r²SCAN. HSE06's and rev-vdW-DF2's formation energies haven't been checked against measurements. HSE06's value rests on elemental Sc, and a hybrid is poorly suited to a metal with partly filled d bands.", "r²SCAN": {"program": "VASP, shifted towards our DFT code", "charge": 1, "energy_eV": 5.28}, "HSE06": {"program": "our DFT code", "charge": 1, "energy_eV": 5.35, "by_charge_with_fermi_level_at_valence_band_top_eV": {"+1": 2.5, "−1": 11.35}}, "rev-vdW-DF2": {"program": "VASP, shifted towards our DFT code", "charge": 1, "energy_eV": 5.37}, "agreement": {"on_the_sign": "they agree", "spread_eV": 0.09, "spread_as_percent_of_the_mean_size": 2}}, "explaining_quantities": {"about": "These are for the first supercell, and the charges that came out stable, except those whose energy is only an estimate. Each functional relaxes from the last one's structure, and stops once it's predicted to gain under 8 meV more (16 in r²SCAN, after its first step), so distances may be a few hundredths of an Å off its own minimum, or still the last one's. One k-point can split bonds that should be equal, by as much as 6% for a soft centre in a narrow gap, and so a splitting of that size doesn't show a real distortion. A guest's move off its site may be false too. Orbitals are Kohn–Sham ones at the supercell's one k-point, which misses the band edges, and count from that functional's own valence-band top with no correction for the cell's charge, so they aren't transition levels. The nearest atoms needn't all be bonded.", "host_band_edges_on_r²SCAN's_structure_with_the_mean_potentials_aligned": {"r²SCAN": {"valence_band_top_eV": 0.0, "conduction_band_bottom_eV": 4.45}, "HSE06": {"valence_band_top_eV": -0.68, "conduction_band_bottom_eV": 5.02}}, "host_static_permittivity_in_r²SCAN_principal_values": [15.6, 15.6, 15.6], "r²SCAN": {"moments_and_shares": "within VASP's atomic spheres", "nearest_atoms_of_the_replaced_atom_Å": {"O": [2.12, 2.12, 2.12, 2.12, 2.12, 2.12]}, "by_charge": {"+1": {"nearest_atoms_Å": {"O": [2.07, 2.07, 2.07, 2.07, 2.07, 2.07]}, "guest_off_its_site_Å": 0.0, "largest_move_of_a_host_atom_Å": 0.06, "the_cell's_moment_μB": 0, "highest_filled_orbital": {"eV": -0.12, "percent_on_the_guest": 0}, "lowest_empty_orbital": {"eV": 4.47, "percent_on_the_guest": 17}}, "-1": {"nearest_atoms_Å": {"O": [2.32, 2.33, 2.33, 2.39, 2.39, 2.4]}, "guest_off_its_site_Å": 0.27, "largest_move_of_a_host_atom_Å": 0.41, "the_cell's_moment_μB": 0, "highest_filled_orbital": {"eV": 2.44, "percent_on_the_guest": 40}, "lowest_empty_orbital": {"eV": 4.68, "percent_on_the_guest": 1}}}}, "HSE06": {"moments_and_shares": "Hirshfeld's and Voronoi's, in our DFT code", "nearest_atoms_of_the_replaced_atom_Å": {"O": [2.12, 2.12, 2.12, 2.12, 2.12, 2.12]}, "by_charge": {"+1": {"nearest_atoms_Å": {"O": [2.07, 2.07, 2.07, 2.07, 2.07, 2.07]}, "guest_off_its_site_Å": 0.0, "largest_move_of_a_host_atom_Å": 0.05, "the_cell's_moment_μB": 0, "highest_filled_orbital": {"eV": -0.13, "percent_on_the_guest": 0}, "lowest_empty_orbital": {"eV": 5.66, "percent_on_the_guest": 14}}, "-1": {"nearest_atoms_Å": {"O": [2.31, 2.31, 2.31, 2.42, 2.42, 2.43]}, "guest_off_its_site_Å": 0.25, "largest_move_of_a_host_atom_Å": 0.43, "the_cell's_moment_μB": 0, "highest_filled_orbital": {"eV": 2.76, "percent_on_the_guest": 36}, "lowest_empty_orbital": {"eV": 5.94, "percent_on_the_guest": 2}}}}, "DD-RSH-CAM": {"moments_and_shares": "Hirshfeld's and Voronoi's, in our DFT code", "nearest_atoms_of_the_replaced_atom_Å": {"O": [2.12, 2.12, 2.12, 2.12, 2.12, 2.12]}, "by_charge": {"+1": {"nearest_atoms_Å": {"O": [2.06, 2.06, 2.06, 2.06, 2.06, 2.06]}, "guest_off_its_site_Å": 0.0, "largest_move_of_a_host_atom_Å": 0.06, "the_cell's_moment_μB": 0, "highest_filled_orbital": {"eV": -0.14, "percent_on_the_guest": 0}, "lowest_empty_orbital": {"eV": 7.09, "percent_on_the_guest": 14}}, "-1": {"nearest_atoms_Å": {"O": [2.29, 2.3, 2.3, 2.42, 2.42, 2.43]}, "guest_off_its_site_Å": 0.23, "largest_move_of_a_host_atom_Å": 0.42, "the_cell's_moment_μB": 0, "highest_filled_orbital": {"eV": 3.23, "percent_on_the_guest": 38}, "lowest_empty_orbital": {"eV": 7.45, "percent_on_the_guest": 7}}}}}, "structure": {"host": {"relaxed_in": "r²SCAN", "relaxed_by": "our DFT code", "cell": {"a": 9.834}, "sites": [["Sc", "8a", 0, 0, 0], ["Sc", "24d", 0.2859, 0, 0.25], ["O", "48e", 0.0955, 0.1415, 0.6312]], "starting_structure": "a measured one from the Crystallography Open Database"}, "defect_in_r²SCAN": {"supercell_vectors_Å": [[0.0, 0.0, -9.834], [0.0, 9.834, 0.0], [9.834, 0.0, 0.0]], "the_16_nearest_atoms_from_the_guest_by_charge_Å": {"+1": [["O", 1.37, 1.27, -0.89], ["O", -0.89, 1.36, 1.27], ["O", -1.37, -1.27, 0.89], ["O", 0.9, -1.36, -1.27], ["O", -1.27, 0.89, -1.37], ["O", 1.27, -0.89, 1.36], ["Sc", -2.12, 0.0, 2.48], ["Sc", -2.48, 2.12, 0.0], ["Sc", 0.0, -2.48, 2.12], ["Sc", 0.0, 2.48, -2.12], ["Sc", 2.12, 0.0, -2.48], ["Sc", 2.48, -2.12, 0.0], ["Sc", 2.47, 2.82, 0.01], ["Sc", -2.82, -0.02, -2.47], ["Sc", -2.47, -2.82, -0.02], ["Sc", -0.02, -2.47, -2.82]], "-1": [["O", -0.88, 1.59, 1.44], ["O", 1.6, 1.44, -0.88], ["O", 1.45, -0.88, 1.6], ["O", -1.28, 1.39, -1.47], ["O", -1.47, -1.28, 1.39], ["O", 1.4, -1.48, -1.28], ["Sc", -2.32, 2.32, 0.12], ["Sc", 0.12, -2.32, 2.31], ["Sc", 2.32, 0.11, -2.32], ["Sc", -2.0, 0.18, 2.66], ["Sc", 0.19, 2.66, -2.0], ["Sc", 2.66, -2.0, 0.19], ["Sc", -2.31, -2.68, 0.19], ["Sc", -2.67, 0.19, -2.32], ["Sc", 0.19, -2.32, -2.68], ["O", -3.32, -1.12, -0.78]]}}}, "notes": {"on all the methods": ["Charges from +1 to −1 were calculated, in a supercell of 80 atoms whose images lie 9.8 Å apart. There, at one mean-value k-point, away from Γ, VASP relaxed 38 defect structures with PBEsol, and then, with r²SCAN, the best at each charge that the defect held. A relaxation stops, often at its first step in the second functional, once it is predicted to gain under 4 meV more in the first or 8 meV in the second (16 after its first step), and that gain is counted. One that runs out of steps may have up to 50 meV left. The size correction (after Kumagai and Oba) uses a static permittivity of 15.6. Of the structures in PBEsol, 12 began from random distortions on the reported site, at charges of +1, 0 and −1. Where PBEsol left other forms near the best there, the lowest few were relaxed in r²SCAN too. Last, two in PBEsol began from the best structure of a nearby charge. That stage found no clearly lower state that is counted. Each of two sites of Sc had its own search through the charges. The numbers here are for the site Sc1, on which the defect costs least in r²SCAN, to within 0.05 eV, at a charge of −1.", "The levels on the other site are only for information, and are from r²SCAN's energies in the first supercell, counted from HSE06's valence-band top. On Sc2 it costs 0.07 eV more in mid-gap, and has (+1/−1) at 4.51 eV.", "Only the nearest neighbours are listed, so longer bonds may be left out.", "An element's sites are numbered in the order in which the structure lists them.", "Every value leaves out spin–orbit coupling, which in r²SCAN hardly changes the host's gap.", "The host was relaxed with its symmetry kept. On a coarser k-mesh that both codes took, VASP's gap with the supercell's PAW files differs from our DFT code's in HSE06 by −0.010 eV (−0.2%), and in DD-RSH-CAM by +0.015 eV (+0.2%).", "DD-RSH-CAM's share of exact exchange comes from the electronic permittivity in r²SCAN, and wasn't made self-consistent. Fitted to the screening in the random-phase approximation on r²SCAN's bands, its inverse range is 1.45 Å⁻¹.", "The search can still miss a lower structure. In 91 settled defects of a random sample, twelve further random starting structures at each charge that they held lowered the least energy at some Fermi level by over 0.1 eV in 11, in r²SCAN's first supercell. The median of those falls was 0.4 eV (17% of the gap), and the largest 1.9 eV. Counting unstable charges too, 27 of 424 states fell by over 0.1 eV. This record's values include no such further random structures.", "To scale any error here, 0.1 eV is 1.8% of this crystal's gap in HSE06. The tests and other runs of ours that the methods' notes cite mostly used earlier builds of the programs."], "on r²SCAN": ["Aligned by the mean electrostatic potential, HSE06's valence-band top lies 0.68 eV below r²SCAN's, and its conduction-band bottom 0.57 eV above r²SCAN's, whose gap is 4.45 eV with the supercell's settings. Unless it is said below, a deep level stays put while those edges move, so its depth changes by that edge's shift.", "With r²SCAN, VASP also relaxed the states that are stable or nearly so in a larger supercell, of 160 atoms whose images lie 13.9 Å apart, and corrected them likewise. That changed their energies by −0.01 eV at +1, 0.00 eV at 0 and −0.03 eV at −1. The results include those changes, while the structures and the relaxation that follows a capture are the first cell's. Any other charge takes the change of the nearest one that was repeated. Counting from the valence-band top, the first cell alone gave (+1/−1) at 4.35 eV.", "The level (+1/−1) takes more than one electron at once (negative U), and there the charge 0 lies 0.40 eV higher.", "At a charge of +1, it has 6 O at 2.07 Å, where Sc had 6 O at 2.12 Å. At a charge of −1, it has 6 O at 2.32 to 2.40 Å, where Sc had 6 O at 2.12 Å, and lies 0.3 Å off the site.", "At a charge of −1 the defect can capture a hole from the valence-band top, which frees 3.94 eV. The atoms then move, by 3.8 amu^½ Å in mass-weighted distance, and give 1.30 eV to phonons, so the emission peaks at 2.64 eV. Of that relaxation, 0.32 eV is the correction for the cell's size, mostly for the ions' polarisation beyond it. The motion and its forces are only those within the cell. By the forces that set off that motion, the phonons' mean energy is 54 meV, and so the Huang–Rhys factor is 24. That makes the band 0.62 eV wide at half its height in the cold, and 0.71 eV at 300 K. The two states' parabolas cross 1.3 eV up, which is the classical barrier to capture without light. Any error in HSE06's gap passes into these energies. This capture is at the level (0/−1), 3.94 eV above the valence-band top and 1.75 eV below the conduction-band bottom. That isn't among the levels above, since the state at a charge of 0 misses being stable by 0.40 eV where it comes nearest. In that state, with one unpaired electron and 40% of the atoms' spin on one Sn, it has 6 O at 2.20 Å, where Sc had 6 O at 2.12 Å. Stiff modes rule the phonons' mean energy, so the Huang–Rhys factor is a lower bound. The hole is taken from its band's edge, though by this method it first traps itself in this crystal, by 0.43 eV, which would lower the zero-phonon line by as much. In our tests of an earlier version of this method in GaN, emission peaks were 0.15 to 0.9 eV too low, or 4 to 26% of its gap.", "O₂ is taken as no richer than at 1000 K and 1 bar, and all else is at 0 K. With the Fermi level less than 3.02 eV above the valence-band top, or less than 0.03 eV below the conduction-band bottom, its energy is below zero, so it would form until it had pushed the Fermi level back.", "HSE06 often makes so wide a gap too narrow, by a few tenths of an eV or, in the widest, by over 2 eV, so levels may lie further from one edge or both than is given, and one just inside the true gap may be missed. The edges' error also passes into the formation energies of charged states, and of those with a shallow or localised carrier.", "The chemical potentials rest on energies at 0 K in r²SCAN, by our DFT code, of the elements, the host and any competing phases, each relaxed within its symmetry and searched for lower magnetic states in small cells. Those phases were picked from lists of known and predicted crystals by earlier calculations and learned potentials' estimates, so one may have been missed. Unmeasured cells that seem to be only the host with a little of the guest weren't counted."], "on HSE06": ["Our DFT code then relaxed the perfect cell and three of the defect's structures in HSE06, on the same lattice. The perfect cell's atoms moved by up to 0.01 Å, which gained 0.01 eV, and the defect's structures were given the same moves beforehand. The valence-band top and the gap of 5.71 eV are HSE06's by our DFT code for the crystal's own cell, whose atoms were relaxed likewise, but on a k-mesh and with its symmetry kept. That widened the gap by 0.02 eV.", "At each structure's end our DFT code searched for a lower electronic state, with the net spin free. The atoms were held in that search, so it can miss a state that is lower only once they have moved. For the states that count it found none more than 0.03 eV lower.", "With r²SCAN, VASP also relaxed the states that are stable or nearly so in a larger supercell, of 160 atoms whose images lie 13.9 Å apart, and corrected them likewise. That changed their energies by −0.01 eV at +1, 0.00 eV at 0 and −0.03 eV at −1. HSE06 wasn't run in that cell, and its energies at those charges are given the same changes. Any other charge takes the change of the nearest one that was repeated.", "As the Fermi level rises through the gap, the defect's charge goes from +1 to −1. (+1/−1) lies 4.43 eV above the valence-band top and 1.29 eV below the conduction-band bottom. It takes more than one electron at once (negative U), and there the charge 0 lies 0.47 eV higher.", "Counting from the valence-band top, the study from r²SCAN's energies, in HSE06's gap of 5.69 eV on r²SCAN's structure, has (+1/−1) at 4.34 eV.", "At a charge of +1, it has 6 O at 2.07 Å, where Sc had 6 O at 2.12 Å. At a charge of −1, it has 6 O at 2.31 to 2.43 Å, where Sc had 6 O at 2.12 Å.", "The defect's own relaxation in HSE06 gained 0.01 eV at +1, 0.00 eV at 0 and 0.01 eV at −1.", "The following capture's numbers are only for information, and aren't settled, since one of its two states isn't counted as stable. At a charge of −1 the defect can capture a hole from the valence-band top, which frees 3.96 eV. The atoms then move, by 3.7 amu^½ Å in mass-weighted distance, and give 1.38 eV to phonons, so the emission peaks at 2.58 eV. Of that relaxation, 0.33 eV is the correction for the cell's size, mostly for the ions' polarisation beyond it. The motion and its forces are only those within the cell. By the forces that set off that motion, the phonons' mean energy is 55 meV, and so the Huang–Rhys factor is 25. That makes the band 0.65 eV wide at half its height in the cold, and 0.73 eV at 300 K. The two states' parabolas cross 1.2 eV up, which is the classical barrier to capture without light. Any error in HSE06's gap passes into these energies. This capture is at the level (0/−1), 3.96 eV above the valence-band top and 1.76 eV below the conduction-band bottom. That isn't among the levels above, since the state at a charge of 0 misses being stable by 0.47 eV where it comes nearest. In that state, with one unpaired electron and 34% of the atoms' spin on one Sn, it has 6 O at 2.20 Å, where Sc had 6 O at 2.12 Å.", "HSE06 often makes so wide a gap too narrow, by a few tenths of an eV or, in the widest, by over 2 eV, so levels may lie further from one edge or both than is given, and one just inside the true gap may be missed."], "on DD-RSH-CAM": ["Our DFT code then relaxed the perfect cell and three of the defect's structures in DD-RSH-CAM, on the same lattice. The perfect cell's atoms moved by up to 0.01 Å, which gained 0.05 eV, and the defect's structures were given the same moves beforehand. The valence-band top and the gap of 7.28 eV are DD-RSH-CAM's by our DFT code for the crystal's own cell, whose atoms were relaxed likewise, but on a k-mesh and with its symmetry kept. That widened the gap by 0.05 eV. DD-RSH-CAM's share of exact exchange falls from 100% at short range to 24% at long range, which is the inverse of the crystal's electronic permittivity, and is half way between at 0.3 Å.", "At each structure's end our DFT code searched for a lower electronic state, with the net spin free. The atoms were held in that search, so it can miss a state that is lower only once they have moved. For the states that count it found none more than 0.03 eV lower.", "With r²SCAN, VASP also relaxed the states that are stable or nearly so in a larger supercell, of 160 atoms whose images lie 13.9 Å apart, and corrected them likewise. That changed their energies by −0.01 eV at +1, 0.00 eV at 0 and −0.03 eV at −1. DD-RSH-CAM wasn't run in that cell, and its energies at those charges are given the same changes. Any other charge takes the change of the nearest one that was repeated.", "As the Fermi level rises through the gap, the defect's charge goes from +1 to −1. (+1/−1) lies 5.40 eV above the valence-band top and 1.87 eV below the conduction-band bottom. It takes more than one electron at once (negative U), and there the charge 0 lies 0.52 eV higher.", "Counting from the valence-band top, the study from r²SCAN's energies, in HSE06's gap of 5.7 eV, has (+1/−1) at 4.34 eV. That puts (+1/−1) 1.35 eV below HSE06's conduction-band bottom.", "At a charge of +1, it has 6 O at 2.06 Å, where Sc had 6 O at 2.12 Å. At a charge of −1, it has 6 O at 2.29 to 2.43 Å, where Sc had 6 O at 2.12 Å.", "The defect's own relaxation in DD-RSH-CAM gained 0.01 eV at +1, 0.00 eV at 0 and 0.03 eV at −1.", "In our tests on oxides of Zn, Cd or main-group metals, DD-RSH-CAM's gap was usually wider than the measured one, in nine of them by 0.7 eV on average. So this gap may be too wide, and levels may lie nearer one edge or both than is given."]}, "run_times": ["HSE06 single point, with a search for lower states, in our DFT code (80 atoms): 18 s on one H200.", "HSE06 relaxation, with a search for lower states, in our DFT code (80 atoms): 15 s on one H200.", "HSE06 band edges of the host in our DFT code (40 atoms): 44 s on 16 vCPUs (AMD EPYC).", "HSE06 relaxation of the host's own cell in our DFT code (40 atoms): 368 s on 8 vCPUs (Intel Xeon).", "HSE06 band edges of the host in our DFT code (40 atoms): 79 s on 8 vCPUs (AMD EPYC).", "HSE06 relaxation, with a search for lower states, in our DFT code, 3 runs (80 atoms): 471 to 1,271 s each on 8 vCPUs (AMD EPYC, Intel Xeon).", "DD-RSH-CAM single point, with a search for lower states, in our DFT code (80 atoms): 509 s on 8 vCPUs (AMD EPYC).", "DD-RSH-CAM relaxation, with a search for lower states, in our DFT code, 4 runs (80 atoms): 453 to 2,272 s each on 8 vCPUs (AMD EPYC, Intel Xeon).", "DD-RSH-CAM band edges of the host in our DFT code, 2 runs (40 atoms): 67 to 193 s each on 16 vCPUs (AMD EPYC, Intel Xeon).", "DD-RSH-CAM relaxation of the host's own cell in our DFT code (40 atoms): 847 s on 8 vCPUs (Intel Xeon).", "HSE06 single point, with a search for lower states, in our DFT code (80 atoms): 333 s on 8 vCPUs (AMD EPYC).", "HSE06 single point of a reference in our DFT code, 2 runs (2 atoms): 22 to 34 s each on 8 vCPUs (AMD EPYC).", "r²SCAN single point, with a search for lower states, in our DFT code, 3 runs (80 atoms): 43 to 59 s each on 8 vCPUs (AMD EPYC).", "r²SCAN single point of a reference in our DFT code, 2 runs (2 atoms): 3 to 11 s each on 8 vCPUs (AMD EPYC).", "G₀W₀ of the host in our DFT code (40 atoms): 17 s on 16 vCPUs (AMD EPYC).", "G₀W₀ of a doped supercell in our DFT code, 2 runs (80 atoms): 131 to 220 s each on 16 vCPUs (Intel Xeon)."]}